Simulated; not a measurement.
{"formula": "Y2PdPt", "space_group": "Pmn2_1", "property": "relaxed structure and formation energy", "method": {"name": "r²SCAN", "program": "our DFT code", "known_error": "On alloys and other crystals with few anions or none in our tests, it missed measured formation enthalpies by 0.05 eV per atom and volumes by 1.5% on average. Its competing phases and elements may have used any of our builds. Put on one zero, their energies agreed within 0.13 meV per atom in nine of ten, but about one magnetic run in fifty ended in another state."}, "notes": ["A learned potential took the relaxation's first steps, and DFT finished it. No distortion of lower symmetry was looked for, except any that an order of spins or orbitals brings, so the crystal may be unstable against one.", "The values with spin–orbit coupling rest on a further run, with no atom moved. All the others leave it out. In our tests on six compounds, our DFT code and VASP differed by 0.01 eV per atom on average in the coupling's effect on the formation energy.", "The hull is built from a list of measured and predicted phases of these elements, in the same method. Most of those were relaxed by a learned potential and then loosely by DFT, which in a few left the potential's cell as it was.", "In our tests the cohesive energies of 22 transition metals missed by 0.4 eV per atom on average, and a compound carries its elements' errors in proportion.", "The states at the Fermi level are averaged over about 0.1 eV.", "A label such as Y1 counts that element's sites, in the structure's order.", "The formation energy is relative to hcp Y (ferromagnetic in r²SCAN, unlike the real metal; the moments lower that metal by about 40 meV per Y atom), fcc Pd (ferromagnetic in r²SCAN, unlike the real metal; the moments lower that metal by about 10 meV per Pd atom) and fcc Pt."], "structure": {"cell": {"a": 4.538, "b": 7.035, "c": 5.544}, "sites": [["Y", "2a", 0, 0.0631, 0], ["Y", "2a", 0, 0.5694, 0.2161], ["Pd", "2a", 0, 0.7067, 0.7046], ["Pt", "2a", 0, 0.2102, 0.5101]], "relaxed_in": "r²SCAN", "before_relaxation": {"source": "a calculated one from the Open Quantum Materials Database", "space_group": "Pmn2_1", "cell": {"a": 4.563, "b": 7.03, "c": 5.585}, "sites": [["Y", "2a", 0, 0.0642, 0], ["Y", "2a", 0, 0.5699, 0.2143], ["Pd", "2a", 0, 0.7076, 0.7036], ["Pt", "2a", 0, 0.2093, 0.5106]]}}, "values": {"formation_energy_eV_per_atom": -1.149, "energy_above_hull_meV_per_atom": 0, "cohesive_energy_eV_per_atom": 5.65, "band_gap_eV": 0.0, "states_at_fermi_level_per_eV_per_atom": 0.6, "unenhanced_sommerfeld_coefficient_mJ_per_K2_per_mol_of_atoms": 1.42, "density_g_per_cm3": 8.99, "volume_Å3_per_atom": 22.12, "magnetic_order": "none", "formation_energy_with_spin_orbit_eV_per_atom": -1.133, "band_gap_with_spin_orbit_eV": 0.0, "states_at_fermi_level_with_spin_orbit_per_eV_per_atom": 0.59, "dimensions_of_bonding": 3, "is_polar": true, "nearest_neighbours_Å": {"Y–Pd": 2.88, "Pd–Pt": 2.89, "Y–Pt": 2.91}, "neighbours": {"Y1": "4 Pt (1 at 2.91, 2 at 2.97 and 1 at 3.01 Å), 3 Pd (1 at 2.99 and 2 at 3.01 Å) and 8 Y at 3.67 to 3.78 Å", "Y2": "4 Pd (1 at 2.88, 2 at 2.99 and 1 at 3.00 Å), 3 Pt (2 at 2.98 and 1 at 3.01 Å) and 8 Y at 3.67 to 3.78 Å", "Pd": "7 Y at 2.88 to 3.01 Å and 2 Pt at 2.89 Å", "Pt": "2 Pd at 2.89 Å and 7 Y at 2.91 to 3.01 Å"}, "lowest_mixture_of_other_formulas": [{"formula": "Y3Pd2Pt", "space_group": "P2_1/m", "share_of_atoms": 0.6, "formation_energy_eV_per_atom": -1.073, "structure_is_by_analogy": true}, {"formula": "Y4PdPt3", "space_group": "Pm", "share_of_atoms": 0.4, "formation_energy_eV_per_atom": -1.251, "structure_is_from": "OQMD"}], "energy_above_that_mixture_meV_per_atom": -5}, "notes_on_the_results": {"notes": ["Another structure of this formula, one built by analogy with a form of Dy₂PdPt, in space group Pmc2_1, lies 2 meV per atom above the crystal, which counts as a tie, and has nearly the same volume.", "No lower state came from starting with parallel or opposed spins."]}, "run_times": {"relaxation_and_ground_state": ["The learned potential PET-MAD, first guess at the structure, which DFT may not use (8 atoms): 13 s on 4 vCPUs (Intel Xeon).", "Our DFT code, r²SCAN single point, 10 runs (8 atoms): from 13 s (180 k-points, light settings) to 31 s (180 k-points, spin-polarised, light settings) on 4 vCPUs (AMD EPYC), summing to 3.8 min.", "Our DFT code, r²SCAN single point, 2 runs (16 atoms, 100 k-points, spin-polarised, light settings): 17 s each on 16 vCPUs (AMD EPYC).", "Our DFT code, r²SCAN relaxation (8 atoms, 240 k-points, 6 steps): 14 s on 16 vCPUs (AMD EPYC).", "Our DFT code, r²SCAN single point with band energies (8 atoms, 240 k-points, bands at 240 k-points): 11 s on 16 vCPUs (AMD EPYC).", "Our DFT code, r²SCAN single point with density of states (8 atoms, 96 k-points, 768-point k-mesh for the density of states): 29 s on 4 vCPUs (AMD EPYC).", "Our DFT code, r²SCAN+SOC single point with density of states (8 atoms, 96 k-points, 768-point k-mesh for the density of states): 26 s on 16 vCPUs (AMD EPYC).", "Together these used 41 vCPU-minutes."]}}